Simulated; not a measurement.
{"material": "amorphous Hf₂In₂O₇ on GaN", "family": "amorphous insulators on GaN and silicon carbide", "design": {"channel": "GaN", "host": "In", "guest": "Hf", "share": 0.5, "nitrogen": 0}, "what": "one cell of amorphous Hf₂In₂O₇", "formula": "Hf20In20O70", "method": "Quenched from the melt with the learned potential PET-MAD, which also gave the vibrations, and relaxed with its cell in r²SCAN (our DFT code). The gap with vibrations is from one snapshot, so its difference from the gap at rest is noisy. A gap is at Γ. It passes over one filled level for every 20 anions, and up to as many empty ones that are spread over fewer than ten atoms. The optical permittivity is from r²SCAN in VASP.", "check_against_measurements": {"summary": "Barriers for holes were compared with 18 photoemission values from three groups, mostly of simple oxides on GaN. A change of insulator within one group's values was 0.63 eV off, against 1.03 eV for predicting no change, but among the metal oxides alone it was hardly better than predicting no change. Barriers for electrons failed the same check (1.6 eV off, no better than no change), and oxynitrides, the interface's own dipole and the other properties are unchecked.", "properties": {"barrier for holes": {"bar": "missed, with an error in a change of 0.63 eV, where 0.5 was allowed and predicting no change gives 1.03", "least_change_taken_as_resolved": "0.65 eV"}}, "failed": {"barrier for electrons": "an error in a change of 1.63 eV, against a bar of 0.50 and 1.60 for predicting no change"}}, "known_limit": "Against 12 measured cases on GaN and SiC, ten of this method's conduction edges were within about 0.8 eV, as often high as low. MgO's was about 3 eV too low, and that of an oxide of Al and Ti 1.5 eV too high. So a change in the barrier for electrons between insulators was no better than predicting none.", "caveats": ["By our own rule, a cell is partly crystallised if its cations' strongest Bragg peak is over half a perfect crystal's. Glassy ones have 0.15 to 0.4 of it, and some lie between.", "The hybrid's gaps of these glasses can miss those of real films by about 2 eV either way. Silica's is 9.9 eV against a measured 8.9 (Afanas'ev and Stesmans, 2000), and MgO's barriers on GaN are 2.3 eV for holes and 0.1 for electrons, against a measured 1.2 and 2.8 (Supardan and colleagues, 2019)."], "quench_ps": 13.8, "partly_crystallised": false, "density_g_cm3": 7.98, "optical_permittivity_zz": 4.197, "gap_ev": {"r2scan": 2.604, "hse06": 3.596, "dielectric_dependent_pbe0": 4.226, "dielectric_dependent_pbe0_with_vibrations": 4.121}, "cations": {"Hf": {"anions_around": 6.45, "median_bond_angstrom": 2.113}, "In": {"anions_around": 5.35, "median_bond_angstrom": 2.147}}, "largest_force_left_ev_angstrom": 0.033, "structure_from_learned_potential": {"lattice_angstrom": [[11.332, 0.0, 0.0], [0.0, 11.332, 0.0], [0.0, 0.0, 11.332]], "sites_fractional": [["In", 0.4311, 0.6669, 0.5374], ["O", 0.8226, 0.675, 0.7121], ["O", 0.5497, 0.5575, 0.4195], ["In", 0.6564, 0.6148, 0.7735], ["Hf", 0.2009, 0.2246, 0.0466], ["In", 0.3927, 0.4633, 0.9429], ["O", 0.8538, 0.8995, 0.1439], ["Hf", 0.9298, 0.4951, 0.3813], ["Hf", 0.1298, 0.452, 0.1741], ["O", 0.7161, 0.34, 0.1159], ["Hf", 0.9217, 0.8186, 0.7863], ["O", 0.3259, 0.5894, 0.407], ["O", 0.9819, 0.1066, 0.2089], ["Hf", 0.6701, 0.4419, 0.4873], ["Hf", 0.434, 0.9548, 0.3714], ["Hf", 0.6558, 0.7174, 0.3434], ["O", 0.5145, 0.8045, 0.4417], ["O", 0.3508, 0.1747, 0.9771], ["Hf", 0.603, 0.6367, 0.0648], ["O", 0.6737, 0.0459, 0.9591], ["O", 0.326, 0.8457, 0.0599], ["O", 0.3034, 0.0895, 0.4302], ["O", 0.7361, 0.6652, 0.1827], ["In", 0.6387, 0.1507, 0.4904], ["O", 0.2499, 0.6933, 0.8907], ["O", 0.8388, 0.3982, 0.7895], ["Hf", 0.9854, 0.3208, 0.867], ["O", 0.4526, 0.3555, 0.2831], ["O", 0.756, 0.7932, 0.488], ["O", 0.3472, 0.4039, 0.7712], ["O", 0.5412, 0.3358, 0.9024], ["O", 0.1849, 0.101, 0.6668], ["O", 0.5235, 0.0068, 0.5582], ["O", 0.526, 0.1475, 0.0934], ["In", 0.3869, 0.2555, 0.4219], ["In", 0.1013, 0.9764, 0.5244], ["O", 0.9249, 0.7331, 0.9455], ["O", 0.4879, 0.9501, 0.205], ["O", 0.029, 0.3116, 0.0504], ["O", 0.2467, 0.082, 0.1735], ["Hf", 0.924, 0.754, 0.4811], ["O", 0.9897, 0.8523, 0.6155], ["O", 0.7474, 0.1295, 0.2121], ["O", 0.0843, 0.7944, 0.1047], ["In", 0.1924, 0.5139, 0.5091], ["In", 0.0061, 0.961, 0.0687], ["O", 0.2889, 0.8716, 0.3289], ["O", 0.6846, 0.3134, 0.3691], ["In", 0.9339, 0.2349, 0.5717], ["O", 0.9281, 0.3795, 0.2488], ["Hf", 0.5999, 0.2488, 0.2196], ["O", 0.644, 0.1744, 0.7659], ["O", 0.0471, 0.1404, 0.4633], ["Hf", 0.5202, 0.1426, 0.9071], ["O", 0.9526, 0.6692, 0.3229], ["O", 0.2635, 0.5815, 0.1864], ["In", 0.8471, 0.0058, 0.3215], ["O", 0.2701, 0.3431, 0.535], ["O", 0.123, 0.0685, 0.9907], ["O", 0.5816, 0.8032, 0.0115], ["O", 0.8556, 0.3944, 0.5199], ["O", 0.5352, 0.2972, 0.5371], ["O", 0.5228, 0.1296, 0.3484], ["Hf", 0.7843, 0.0783, 0.8282], ["O", 0.6916, 0.8906, 0.2976], ["O", 0.5158, 0.6821, 0.2281], ["O", 0.5524, 0.7237, 0.6701], ["O", 0.2742, 0.6256, 0.6315], ["O", 0.8087, 0.1004, 0.4935], ["Hf", 0.4147, 0.7941, 0.9171], ["In", 0.9098, 0.7163, 0.146], ["In", 0.665, 0.9468, 0.1181], ["In", 0.1449, 0.1402, 0.3127], ["O", 0.4511, 0.9794, 0.9202], ["O", 0.2442, 0.4061, 0.0326], ["Hf", 0.2346, 0.2836, 0.7033], ["In", 0.641, 0.8697, 0.6068], ["O", 0.1495, 0.2461, 0.8585], ["Hf", 0.2077, 0.7662, 0.7208], ["O", 0.0407, 0.4871, 0.875], ["Hf", 0.0804, 0.6453, 0.9426], ["O", 0.0231, 0.5691, 0.098], ["O", 0.7683, 0.5767, 0.4148], ["O", 0.3631, 0.8537, 0.7591], ["Hf", 0.8769, 0.2493, 0.1425], ["In", 0.2361, 0.7629, 0.2015], ["O", 0.9163, 0.9744, 0.8968], ["Hf", 0.4243, 0.5337, 0.2678], ["O", 0.4925, 0.4983, 0.0984], ["O", 0.1063, 0.4729, 0.3541], ["O", 0.8454, 0.2269, 0.9548], ["O", 0.6252, 0.4706, 0.6623], ["O", 0.0065, 0.5899, 0.5341], ["O", 0.4863, 0.6259, 0.9007], ["O", 0.101, 0.8808, 0.8116], ["In", 0.5148, 0.3292, 0.715], ["O", 0.9845, 0.8995, 0.3913], ["O", 0.7656, 0.9246, 0.7328], ["O", 0.9345, 0.1632, 0.7455], ["In", 0.0833, 0.0598, 0.8157], ["In", 0.7194, 0.377, 0.9331], ["Hf", 0.3789, 0.0171, 0.0858], ["O", 0.7103, 0.5597, 0.9416], ["O", 0.0514, 0.6761, 0.7603], ["O", 0.3984, 0.1747, 0.7371], ["In", 0.357, 0.0123, 0.6563], ["O", 0.1919, 0.2902, 0.2233], ["O", 0.2441, 0.8799, 0.5769], ["O", 0.0626, 0.3572, 0.6702], ["In", 0.9455, 0.5271, 0.702]]}, "structure_after_r2scan": {"lattice_angstrom": [[11.263, -0.117, 0.033], [-0.117, 11.201, -0.05], [0.033, -0.05, 11.526]], "sites_fractional": [["In", 0.4297, 0.6656, 0.5388], ["O", 0.8218, 0.6743, 0.7139], ["O", 0.5464, 0.5543, 0.4228], ["In", 0.6526, 0.6173, 0.7766], ["Hf", 0.2005, 0.2264, 0.0436], ["In", 0.3915, 0.4612, 0.9426], ["O", 0.8527, 0.901, 0.1419], ["Hf", 0.9262, 0.4951, 0.3804], ["Hf", 0.1222, 0.4525, 0.1726], ["O", 0.7122, 0.3392, 0.1166], ["Hf", 0.9242, 0.8167, 0.7832], ["O", 0.3231, 0.5881, 0.408], ["O", 0.9766, 0.1112, 0.2066], ["Hf", 0.6663, 0.4421, 0.4897], ["Hf", 0.4242, 0.9496, 0.3797], ["Hf", 0.6586, 0.7162, 0.3436], ["O", 0.5174, 0.8034, 0.4424], ["O", 0.3578, 0.1832, 0.9904], ["Hf", 0.6007, 0.6394, 0.0678], ["O", 0.6731, 0.0415, 0.9568], ["O", 0.3221, 0.8408, 0.066], ["O", 0.2914, 0.088, 0.4203], ["O", 0.7359, 0.6633, 0.1833], ["In", 0.6393, 0.1494, 0.4869], ["O", 0.2486, 0.692, 0.8874], ["O", 0.8385, 0.395, 0.7898], ["Hf", 0.9862, 0.3207, 0.8672], ["O", 0.4511, 0.3533, 0.2828], ["O", 0.7689, 0.796, 0.4834], ["O", 0.3544, 0.4054, 0.7701], ["O", 0.5439, 0.3354, 0.906], ["O", 0.1947, 0.1014, 0.6652], ["O", 0.5251, 0.0067, 0.5611], ["O", 0.5311, 0.1327, 0.1003], ["In", 0.386, 0.2544, 0.4238], ["In", 0.1317, 0.9845, 0.5116], ["O", 0.9247, 0.7378, 0.941], ["O", 0.4736, 0.9438, 0.2172], ["O", 0.0265, 0.3123, 0.0487], ["O", 0.2335, 0.0746, 0.1675], ["Hf", 0.9388, 0.7619, 0.4759], ["O", 0.0205, 0.8461, 0.613], ["O", 0.7443, 0.1292, 0.2149], ["O", 0.0817, 0.7966, 0.1019], ["In", 0.1877, 0.5095, 0.5079], ["In", 0.0036, 0.9608, 0.0595], ["O", 0.2737, 0.8642, 0.3422], ["O", 0.6818, 0.3128, 0.37], ["In", 0.9366, 0.2339, 0.5705], ["O", 0.9263, 0.3835, 0.2428], ["Hf", 0.5979, 0.2486, 0.223], ["O", 0.6425, 0.1714, 0.7687], ["O", 0.0539, 0.1471, 0.463], ["Hf", 0.5214, 0.142, 0.9141], ["O", 0.9565, 0.671, 0.3207], ["O", 0.2589, 0.5816, 0.1909], ["In", 0.85, 0.0051, 0.3197], ["O", 0.2731, 0.3426, 0.5364], ["O", 0.1178, 0.0745, 0.9821], ["O", 0.5744, 0.8073, 0.0211], ["O", 0.8552, 0.3947, 0.5214], ["O", 0.5345, 0.2936, 0.5411], ["O", 0.5167, 0.127, 0.3527], ["Hf", 0.7831, 0.0774, 0.8263], ["O", 0.6918, 0.8912, 0.2977], ["O", 0.5178, 0.6791, 0.2328], ["O", 0.5575, 0.721, 0.6638], ["O", 0.2696, 0.6239, 0.6301], ["O", 0.81, 0.1004, 0.4892], ["Hf", 0.407, 0.7913, 0.9212], ["In", 0.9092, 0.7161, 0.1447], ["In", 0.6604, 0.9536, 0.1237], ["In", 0.1372, 0.1453, 0.3051], ["O", 0.4384, 0.981, 0.9243], ["O", 0.237, 0.4122, 0.0287], ["Hf", 0.2379, 0.2866, 0.7027], ["In", 0.6473, 0.8686, 0.5994], ["O", 0.1524, 0.2503, 0.8555], ["Hf", 0.2051, 0.7688, 0.7134], ["O", 0.0377, 0.4875, 0.8748], ["Hf", 0.0788, 0.6477, 0.9398], ["O", 0.0198, 0.57, 0.093], ["O", 0.7655, 0.5744, 0.4106], ["O", 0.3673, 0.8459, 0.7621], ["Hf", 0.8742, 0.2499, 0.1387], ["In", 0.2263, 0.7638, 0.2054], ["O", 0.9161, 0.975, 0.8908], ["Hf", 0.4189, 0.5333, 0.2688], ["O", 0.4853, 0.5005, 0.098], ["O", 0.1026, 0.4672, 0.3536], ["O", 0.8423, 0.2269, 0.9538], ["O", 0.6283, 0.4707, 0.6636], ["O", 0.0059, 0.5921, 0.5299], ["O", 0.4886, 0.6276, 0.901], ["O", 0.1064, 0.8796, 0.8178], ["In", 0.523, 0.3246, 0.7195], ["O", 0.996, 0.9095, 0.3899], ["O", 0.7703, 0.9242, 0.7261], ["O", 0.9354, 0.1638, 0.7425], ["In", 0.0843, 0.0601, 0.808], ["In", 0.7222, 0.3818, 0.9362], ["Hf", 0.3757, 0.0146, 0.0932], ["O", 0.7096, 0.5651, 0.9439], ["O", 0.0502, 0.6732, 0.7596], ["O", 0.4004, 0.1752, 0.7509], ["In", 0.3711, 0.0093, 0.6756], ["O", 0.1944, 0.2929, 0.2163], ["O", 0.2663, 0.883, 0.5773], ["O", 0.0665, 0.3613, 0.6667], ["In", 0.9425, 0.5245, 0.6965]]}, "run_times": ["r²SCAN and HSE06 on the channel's crystal in our DFT code (4 atoms): 11 s on 16 vCPUs (Intel Xeon).", "melt, quench and vibrations of the glass with PET-MAD, 6 runs (110 atoms): 1,872 to 2,342 s each on 4 vCPUs (AMD EPYC).", "r²SCAN relaxation of the glass in our DFT code, 6 runs (110 atoms): 226 to 699 s each on 16 vCPUs (Intel Xeon).", "levels of the glass in our DFT code, once with HSE06 and twice with dielectric-dependent PBE0, 6 runs (110 atoms): 588 to 1,916 s each on 16 vCPUs (AMD EPYC, Intel Xeon).", "melt and quench of the insulator on the channel with PET-MAD, 10 runs (287 atoms): 1,020 to 1,874 s each on 16 vCPUs (AMD EPYC, Intel Xeon).", "r²SCAN relaxation of the stack in our DFT code, 10 runs (377 atoms): 454 to 1,909 s each on 16 vCPUs (Intel Xeon)."]}